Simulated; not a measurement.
{"formula": "LiAlO2", "space_group": "P4_12_12", "property": "sound speeds, the Debye temperature, and rough estimates of the thermal conductivity", "method": {"name": "Christoffel's equation for sound, starting from the crystal as relaxed in MS2", "program": "VASP 6.6.1", "run_in": "MS2", "by_quantity": ["Debye temperature, longitudinal speed of sound, transverse speed of sound: MS2, from the elastic constants"], "in_general": "The elastic constants, from strained cells in the ground state's own method, give the speeds and the Debye temperature. Cahill's model gives the conductivity of a glass, and Slack's formula a rough one for the crystal, with no scattering calculated and the anharmonicity guessed from Poisson's ratio. In our test on 51 measured crystals, with r²SCAN's elastic constants, Slack's was typically off by a factor of 2.6, either way. The ground state's own program gives the stresses. Our own scripts fit the elastic constants to them, and apply the published formulas."}, "structure": {"cell": {"a": 5.153, "c": 6.232}, "sites": [["Li", "4a", 0.1857, 0.1857, 0], ["Al", "4a", 0.8244, 0.8244, 0], ["O", "8b", 0.1651, 0.7926, 0.9793]], "relaxed_in": "MS2", "starting_structure": "a measured one from the Crystallography Open Database"}, "values": {"longitudinal_sound_speed_of_a_polycrystal_in_km/s": 8.13, "shear_sound_speed_of_a_polycrystal_in_km/s": 4.5, "Debye_mean_of_the_sound_speeds_in_km/s": 4.99, "highest_sound_speed_in_any_direction_in_km/s": 8.52, "lowest_sound_speed_in_any_direction_in_km/s": 3.65, "acoustic_impedance_of_a_polycrystal_in_MRayl": 21.5, "Debye_temperature_from_the_elastic_constants_in_K": 682, "least_lattice_thermal_conductivity_at_300_K_by_Cahill's_model_in_W/(m_K)": 1.48, "lattice_thermal_conductivity_at_300_K_by_Slack's_formula_in_W/(m_K)": 6.9}, "notes_on_the_results": {"notes": ["Sound, from the elastic constants by VASP's MS2: in a polycrystal 8.13 km/s lengthwise and 4.50 in shear, from a bulk modulus of 104 GPa, a shear modulus of 53.6 GPa and a density of 2.65 g/cm³. Its acoustic impedance is 21.5 MRayl.", "The three waves' speeds in km/s are 7.46, 5.01 and 4.88 along a; 8.36, 4.88 and 4.88 along c. Over all directions they range from 3.65 to 8.52.", "Debye temperature: 682 K, from a mean speed of 4.99 km/s, which is over the single crystal's directions and weights the slowest waves most.", "Cahill's model gives 1.48 W/(m K) at 300 K for the conductivity that its lattice would have as a glass, which is roughly the least that it could have.", "Slack's formula gives 6.9 W/(m K) at 300 K, for 16 atoms in the primitive cell and a Grüneisen parameter of 1.65, which is only guessed from Poisson's ratio, 0.28. No scattering of phonons was calculated."]}, "run_times": {"this_calculation": ["The learned potential PET-OMat, finite-difference Hessian to precondition DFT's relaxation, 5 runs (16 atoms): 10 to 12 s each on 4 vCPUs (Intel Xeon), summing to 55 s.", "VASP, MS2 relaxation in a fixed cell for the elastic constants, 5 runs (16 atoms, 108 k-points): from 2.8 min (3 steps) to 13 min (5 steps) on 16 vCPUs (AMD EPYC), summing to 39 min.", "Together these used 11 vCPU-hours."]}}